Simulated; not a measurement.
{"formula": "SrPt3Ag2", "space_group": "P6/mmm", "property": "electric field gradients and quadrupole couplings", "method": {"name": "r²SCAN", "program": "dft", "known_error": "These runs use's own PAW data, which differ from the ground state's."}, "notes": ["The gradients are for atoms at rest. Vzz is the tensor's principal value of largest size. A coupling is the size of eQVzz/h, for the isotope's tabulated quadrupole moment Q (Stone, IAEA, INDC(NDS)-0833, 2021).", "Spin–orbit coupling is left out, which can move the gradients at and beside Pt. In our tests it moved some heavy elements' by next to nothing, and Bi's in Bi₂Se₃ by over half.", "We haven't compared a gradient at Pt with measurement, so the known error doesn't cover it."], "caution": "Some of these results are doubtful; see the notes after them.", "values": {"sites": {"Sr": {"Vzz_1e21_V_per_m2": 1.85, "asymmetry": 0.0, "isotope": "87Sr", "quadrupole_coupling_size_MHz": 13.7, "highest_NQR_line_MHz": 2.28}, "Pt": {"Vzz_1e21_V_per_m2": -18.4, "asymmetry": 1.0}, "Ag": {"Vzz_1e21_V_per_m2": -14.0, "asymmetry": 0.0}}}, "structure": {"cell": {"a": 5.471, "c": 4.516}, "sites": [["Sr", "1a", 0, 0, 0], ["Pt", "3g", 0.5, 0, 0.5], ["Ag", "2c", "1/3", "2/3", 0]], "relaxed_in": "r²SCAN", "starting_structure": "a calculated one from the Open Quantum Materials Database"}, "ground_state": {"method": "r²SCAN", "program": "dft", "energy_above_hull_meV_per_atom": 54, "magnetic_order": "none"}, "notes_on_the_results": {"notes": ["By Löwdin's projections in the DFT code, Pt's d orbitals hold 9.13 electrons, and dxy + dx²−y² − (dxz + dyz)/2 − dz² is +0.21, with z along the axis of Vzz. These counts move charge from anions to cations, so they compare only between sites with like neighbours, and to about 0.03 electron. A positive imbalance makes Vzz more positive, but uneven p orbitals, which aren't counted, often outweigh it.", "The gradient at Pt is what is left of large parts that cancel.", "At Sr and Ag, a coarser mesh of k-points may change the gradient by up to a quarter, or by 0.04 × 10²¹ V/m² where it is small.", "Where the asymmetry is near 1, Vzz's sign and axis say little."]}, "run_times": {"this_property": ["r²SCAN single point with electric field gradients (6 atoms, 4,050 k-points): 61 s on 4 vCPUs (Intel Xeon).", "r²SCAN single point with electric field gradients on a coarser k-mesh as a check (6 atoms, 2,016 k-points): 22 s on 4 vCPUs (Intel Xeon).", "r²SCAN single point (6 atoms, 891 k-points): 14 s on 4 vCPUs (AMD EPYC).", "Together these used 6.5 vCPU-minutes."]}}